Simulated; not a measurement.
{"film": "amorphous In–Ga–Zn oxide (In:Ga:Zn = 1:1:4)", "defect": "one H in an oxygen vacancy", "method": "Plane-wave PAW DFT in VASP 6.6.1, with the potentials In_d, Ga_d_GW, Zn, O and H, at 450 eV, in a periodic amorphous cell of about 72 metal atoms, made self-consistent at the one k-point (¼, ¼, ¼). Each run begins with a rough one in PBEsol, which in a charged cell gives a BRMIX warning, as it starts from neutral atoms. Every run is a single point at a structure that r²SCAN relaxed in our DFT code, in a cell that a learned potential had quenched. A defect's structure is a minimum from a search about one site. It needn't be the lowest there, nor its charge the stable one. The cell has one defect for about 100 O, and a uniform background cancels any charge. Its O are matched to the perfect film's by the least movement, which also names any vacant site, and a distance from the defect is from the nearest of that site and its H. r²SCAN and LAK are meta-GGAs, and HSE06 is a screened hybrid. A shift is a core electron's binding energy, as XPS sees it, less its element's mean in the perfect cell. An initial-state shift has no hole, and is that of the depth of r²SCAN's 1s level, for the metals too. A shift with the hole comes from the cost in total energy of taking an electron from one atom's O 1s, In 3d, Ga 2p or Zn 2p shell and out of the cell, while the valence electrons relax, without spin, and the atoms and the other core electrons are held. That cost less the 1s level's depth is set against its mean over eight O, or two atoms of that metal, drawn at random from the perfect cell, and the difference is added to the initial-state shift. A defect's cell is aligned with the perfect one on the levels of the half of the atoms that lie furthest from the defect. The atoms described are any hydroxyl's O, the nearest metal to any H on metal and, where electrons are trapped, the nearby metal or pair of metals whose spheres gain most s electrons in r²SCAN. Beside an H, those must also match the metals that hold the electrons in our DFT code. If that leaves no O or no metal, the most changed one is added, which is that within 4 Å whose 1s level the defect moves most, up or down. In, Ga and Zn count as bonded to O within 2.65, 2.35 and 2.5 Å, and to H within 2.45, 2.2 and 2.25, and H to O within 1.3.", "film's_making": "The film is modelled by 6 cubic, periodic and stoichiometric cells of 156 atoms, with no surface and no hydrogen of their own. A learned potential cooled each from a melt, at 10 K/ps from 1,900 to 700 K, at no pressure. 2 more of this film's cells were dropped for beginning to crystallise. r²SCAN relaxed the cells to zero pressure, though a cube keeps a shear stress of about 1 GPa, and aged them: it put a vacancy (neutral, and +2) or a proton at each O, or a hydride beside each metal atom, relaxed, undid that and relaxed again, and kept any form that was over 0.04 eV lower with no O–O or metal–metal bond. A wider search can still find lower ones. A sputtered or ALD film isn't made so, and its structure may differ.", "known_errors": "An initial-state shift can have the wrong sign beside a defect: in our first 450 or so defects, r²SCAN's hole added 0.4 to 1.0 eV at a hydroxyl, and took 0.3 to 1.0 eV from a metal with trapped electrons, 0.2 ± 0.1 from a hydride's metal and 0.1 ± 0.2 from an O beside a vacancy. Beside a charged defect that was alone, with no free carriers, the shifts would be roughly 0.2 eV higher for each positive charge and lower for each negative one, which can be 100% of them, and that isn't added. The few drawn atoms leave the zero of the shifts with a hole unsure by about 0.04 eV, or 8% of a shift of 0.5 eV. In five defects' cells, a cutoff of 600 eV or four k-points moved r²SCAN's shifts by at most 0.01 eV, or 2% of their mean size. Between gases, such shifts were within about 5% of those of PySCF with all electrons, though each metal had only two or three gases. No larger cell was tried, and no second code has repeated a film.", "lab_check": "Against hydroxyls' measured O 1s shifts in eight crystalline hydroxides and oxyhydroxides, r²SCAN's were 14% (0.16 eV) off on average, mostly too small, which passes our bar of 25%. LAK's and HSE06's were 12% off. In amorphous InGaZnO₄, ZnGa₂O₄ and ZnAl₂O₄, seven separations of O 1s from a metal's line, less the same in that metal's own oxide, were 92% (0.23 eV) off in r²SCAN, which misses that bar, though the sources themselves scatter by 0.1 to 0.3 eV. The shifts of metal–metal bonds in GaSe and InSe had the right sign and were 33% too small, but are too few for a test. No shift at a vacancy or a hydride was checked.", "series": "XPS shifts: single H atoms in oxygen vacancies in amorphous In–Ga–Zn oxide (In:Ga:Zn = 1:1:4)", "cell": {"name": "cell 4, site 125", "atoms_with_no_defect": "In12 Ga12 Zn48 O84", "side_Å": 12.52, "film's_density_g/cm³": 5.7}, "charge": "−1", "hydrogen_is": "H on metal", "metals_about_the_vacant_site_in_the_perfect_film": "InZn3", "atoms_within_4_Å_of_the_defect_or_described_below,_by_their_numbers_in_this_cell,_xyz_in_Å": "the vacant site: -1.05 0.51 1.00; H 155: 0.00 0.00 0.00; Zn 65: -1.08 -1.05 0.99; Zn 44: -0.78 0.99 -1.01; Zn 25: -2.74 0.99 1.25; In 5: -0.68 1.27 2.86; Zn 69: 2.02 -0.93 0.05; O 94: 0.78 -1.91 1.33; O 105: -2.43 1.98 -0.45; O 131: 0.69 2.47 1.81; O 87: -1.02 -0.05 -2.63; O 76: 2.65 0.86 -0.48; O 93: -2.58 -1.49 -0.39; O 75: 1.26 -2.30 -1.23; O 79: -0.25 -0.61 3.72; O 120: 0.12 2.70 -1.49; O 152: -1.90 -2.38 2.18; O 115: -4.51 0.28 1.01; Ga 12: 0.65 -3.43 0.14; Ga 14: -1.86 -1.52 3.79; Zn 35: 0.60 -0.50 -3.53; O 122: -2.15 2.42 3.87; In 7: 2.78 1.99 1.55; Zn 55: -2.59 -1.32 -2.42; In 10: 0.41 3.93 0.30; Ga 15: -4.38 -0.95 -0.27; In 2: 2.20 2.63 -1.91; Zn 67: 1.64 -1.73 3.16; O 80: -1.53 4.45 1.11; Zn 24: -2.61 3.80 2.60; O 95: -3.40 -0.59 4.03", "about_this_form": ["In r²SCAN this form's highest filled level lies over the conduction edge or within 0.3 eV of it, so in a larger cell the band may take its electrons.", "Its H is bonded as at charge +1, and metals nearby trap the two further electrons. Except in Ga-rich films with no In, such forms nearly always lie over their site's form at +1 in HSE06, even with the Fermi level at the conduction edge."], "atoms": [{"line": "O 1s of atom 105", "is": "the most changed O within 4 Å", "neighbours_(and_how_many_O_each_metal_has)": "Zn at 1.95 Å (4 O), Zn at 1.97 Å (4 O), Zn at 1.99 Å (2 O), Zn at 2.01 Å (3 O)", "from_the_defect_Å": 2.48, "in_the_perfect_film": "Zn at 1.92 Å (4 O), Zn at 1.96 Å (4 O), Zn at 1.97 Å (4 O), Zn at 2.03 Å (4 O)", "moved_from_there_Å": 0.27, "initial-state_shift_in_r²SCAN_eV": 0.04, "of_which_the_change_from_the_perfect_film_eV": 0.45, "shift_with_the_hole_eV": {"r²SCAN": -0.05, "LAK": -0.07, "HSE06": -0.07}}, {"line": "Zn 2p of atom 44", "is": "the nearest metal to an H on metal", "neighbours": "O at 1.94, 1.98 and 2.01 Å; H at 1.62 Å; nearest metal Zn at 2.88 Å", "from_the_defect_Å": 1.62, "in_the_perfect_film": "O at 1.92, 1.94, 1.99 and 2.03 Å; nearest metal Zn at 2.91 Å", "moved_from_there_Å": 0.24, "initial-state_shift_in_r²SCAN_eV": 0.42, "of_which_the_change_from_the_perfect_film_eV": 0.63, "shift_with_the_hole_eV": {"r²SCAN": 0.0, "LAK": -0.04, "HSE06": -0.06}}, {"line": "Zn 2p of atom 25", "is": "a metal with a share of the trapped electrons", "neighbours": "O at 1.92 and 1.99 Å; nearest metal In at 2.63 Å", "from_the_defect_Å": 1.77, "in_the_perfect_film": "O at 1.93, 1.97, 2.01 and 2.07 Å; nearest metal Zn at 2.89 Å", "moved_from_there_Å": 0.39, "s_electrons_gained_in_r²SCAN": 0.14, "initial-state_shift_in_r²SCAN_eV": 1.03, "of_which_the_change_from_the_perfect_film_eV": 1.24, "shift_with_the_hole_eV": {"r²SCAN": 0.26, "LAK": 0.23, "HSE06": 0.22}}, {"line": "In 3d of atom 5", "is": "a metal with a share of the trapped electrons", "neighbours": "O at 2.10, 2.11, 2.13 and 2.25 Å; nearest metal Zn at 2.63 Å", "from_the_defect_Å": 2.04, "in_the_perfect_film": "O at 2.06, 2.06, 2.12, 2.13 and 2.15 Å; nearest metal Zn at 3.03 Å", "moved_from_there_Å": 0.29, "s_electrons_gained_in_r²SCAN": 0.08, "initial-state_shift_in_r²SCAN_eV": -0.19, "of_which_the_change_from_the_perfect_film_eV": 0.23, "shift_with_the_hole_eV": {"r²SCAN": -0.62, "LAK": -0.67, "HSE06": -0.66}}], "other_atoms_within_4_Å": {"columns": "the atom (and its neighbours), its distance from the defect in Å, its initial-state shift in r²SCAN, and the change in that from the perfect film, in eV", "rows": ["Zn 65 (3 O and 1 H, was 4 O) 1.56 0.85 0.88", "Zn 69 (4 O and 1 H, was 4 O) 2.23 0.41 -0.03", "O 94 (GaZn3) 2.46 0.06 -0.23", "O 131 (In3Zn) 2.74 0.03 0.01", "O 87 (Zn4, was Zn3) 2.82 -0.20 0.14", "O 76 (In2GaZn) 2.83 0.46 -0.03", "O 93 (GaZn3) 2.87 0.25 0.15", "O 75 (Ga2Zn) 2.90 0.06 -0.04", "O 79 (InGaZn2) 3.04 -0.14 -0.08", "O 120 (In2Zn2) 3.08 0.29 0.05", "O 152 (GaZn2) 3.23 -0.61 -0.08", "O 115 (GaZn2) 3.46 -0.06 0.14", "Ga 12 (4 O) 3.49 0.15 -0.05", "Ga 14 (4 O) 3.54 -0.50 0.06", "Zn 35 (4 O) 3.61 0.40 0.11", "O 122 (In2Zn2, was InZn3) 3.61 -0.33 -0.39", "In 7 (6 O) 3.76 0.30 -0.01", "Zn 55 (5 O) 3.78 0.12 0.09", "In 10 (6 O) 3.79 -0.24 0.06", "Ga 15 (4 O) 3.86 0.25 0.18", "In 2 (6 O) 3.92 -0.03 0.06", "Zn 67 (5 O) 3.96 0.15 -0.12", "O 80 (InZn3) 3.97 0.01 -0.05", "Zn 24 (4 O) 3.97 0.30 -0.16", "O 95 (GaZn2) 3.98 -0.41 0.07"]}, "initial-state_shifts_in_r²SCAN_of_the_cell's_83_O": {"mean_change_from_the_perfect_film_of_the_14_within_4_Å_eV": 0.01, "greatest_eV": {"here": 1.4, "at_the_same_sites_in_the_perfect_film": 1.41}, "number_over_+0.8_eV": {"here": 2, "at_the_same_sites_in_the_perfect_film": 3}}, "rough_addition_to_the_shifts_beside_the_defect_if_it_were_alone,_with_no_background_or_free_carriers,_as_a_point_charge_in_the_film's_calculated_static_permittivity_eV": -0.22, "mean_seconds_for_one_hole_on_16_vCPUs,_with_the_last_two_starting_from_r²SCAN's_orbitals": {"the start in PBEsol": 222, "r²SCAN": 359, "LAK": 423, "HSE06": 2397}, "run_times": ["r²SCAN ground state, with core levels and field gradients, in VASP, 2 runs (156 atoms): 502 to 666 s each on 16 vCPUs (AMD EPYC).", "single points with a core hole in r²SCAN, then LAK, then HSE06, in VASP, 4 runs (156 atoms): 3,080 to 3,725 s each on 16 vCPUs (AMD EPYC).", "LAK ground state, with core levels and field gradients, in VASP (156 atoms): 681 s on 16 vCPUs (AMD EPYC).", "HSE06 ground state, with core levels and field gradients, in VASP (156 atoms): 3,450 s on 16 vCPUs (Intel Xeon)."]}